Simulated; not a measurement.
{"material": "HfO2 with Y on 6.25% of the cation sites and Mo on 3.12% of the cation sites, stress-free", "wanted": "its permittivity, stiffness and piezoelectric constants", "series": ["Fluorite oxides with 2 Y on cation sites and 1 Mo on cation sites, in a cell of 32 formula units, stress-free: the host changes", "HfO2 with 2 X on cation sites and 1 Mo on cation sites, in a cell of 32 formula units, stress-free: the element X changes", "HfO2 with 2n Y on cation sites and n Mo on cation sites, in a cell of 32 formula units, stress-free: the number n changes"], "method": "Plane-wave PAW DFT in our DFT code, at 0 K, in a neutral periodic cell of 32 formula units, Hf29Y2MoO64, with a smooth cutoff centred at 570 eV (510 in HSE06). Structures were searched with the learned potential PET-MAD, and relaxed on the forces of r²SCAN+rVV10. The cations are in one fixed quasi-random arrangement. The search for the tetragonal phase leans against forms in which Hf and Zr lose their eighth bond, so such a form can lie lower. The cell's edges are relaxed and its angles held, but for the monoclinic one. Values in r²SCAN, PBEsol, LDA and HSE06 are each relaxed again in that functional, on its own lattice. Gaps are between the last filled and the first empty level on four k-points that include Γ, after a search for lower electronic states. Optical permittivities and Born charges are by perturbation theory, on k-points that our DFT code refines. The ions' harmonic response, the stiffness and the Berry phases are by finite differences on the k-point (¼, ¼, ¼), and in HSE06 on those four points.", "definitions": "Permittivities are relative and at fixed strain, stiffnesses are at fixed field, and piezoelectric constants are the proper ones. All are those of one domain, with no part from moving walls, hopping defects or a change of phase. Axes 1, 2 and 3 are x, y and z, which lie along or near each cell's a, b and c. In the polar phase a is the long axis, and c points along the polarisation as counted from the fluorite structure. The tetragonal phase has a cell like the fluorite's, and its fourfold axis is that of its largest shift, which is usually a. d33f is along c, with the plane across it clamped. A mean is a third of the trace. The effective polar frequency is that at which one vibration with all the Born charges' strength would give the ions' part of the permittivity. The shifts are means along axis 3, for a field or a strain along it, and linearity is tested only there. Coordinations are Hoppe's effective ones.", "known_errors": ["Mean errors of r²SCAN+rVV10 against measurements at room temperature, with marks that were set beforehand: monoclinic and polar fluorites' static permittivity, 17% on 4 values (mark 25%); bulk yttria-stabilised zirconia's static permittivity, 21% on 4 values (mark 20%) and 44% on 1 change with doping, which misses; doped tetragonal and cubic films' static permittivity, 41% on 6 values (mark 25%), which misses; yttria-stabilised zirconia's optical permittivity, 9% on 1 value (mark 10%).", "For HfO2 and its alloys alone, the sizes were off by these amounts: static permittivity −31 to +145% (8 values).", "For ZrO2 and its alloys alone, the sizes were off by these amounts: static permittivity −11 to +27% (6 values); optical permittivity +9% (1 value).", "Laboratories differ by up to about half on these permittivities. Stiffnesses, piezoelectric constants, strained films and uncompensated vacancies weren't checked against measurements.", "Against denser k-meshes, in one or two doped cells, the semilocal permittivities, stiffnesses and e33 moved by 0.2% at most, and the shears' e by under 2%, but the one k-point splits tetragonal HfO2's two equal principal values by up to 6%.", "In 16 polar cells VASP, along our DFT code's patterns of shifts, differed on average by 2.9% in the ions' part of ε33, 3.7% in e33 and 0.6% in C33.", "In 3 doped hafnias, the standard deviation between two or three quasi-random arrangements was 0 to 2% in the monoclinic phase's mean static permittivity, 1 to 5% in the polar one's, 18 to 39% in the tetragonal one's and 7 to 43% in e33.", "In 5 doped zirconias, the standard deviation between two or three quasi-random arrangements was 0 to 1% in the monoclinic phase's mean static permittivity, 1 to 10% in the polar one's, 2 to 7% in the tetragonal one's and 3 to 32% in e33."], "doubts": ["Some of these results are doubtful; see the notes after them."], "phases": {"polar orthorhombic (Pca2₁)": {"mean_static_permittivity": {"r²SCAN+rVV10": 22.3, "r²SCAN": 23.2, "PBEsol": 23.7, "LDA": 22.3, "HSE06": 22.6}, "static_permittivity_11_22_33": {"r²SCAN+rVV10": [19.6, 24.4, 23.0], "r²SCAN": [20.0, 25.6, 24.0], "PBEsol": [20.9, 26.4, 23.9], "LDA": [19.8, 24.8, 22.2], "HSE06": [19.1, 24.7, 24.0]}, "mean_optical_permittivity": {"r²SCAN+rVV10": 4.83, "r²SCAN": 4.8, "PBEsol": 5.26, "LDA": 5.29, "HSE06": 4.47}, "e33_C_per_m2": {"r²SCAN+rVV10": -1.5, "r²SCAN": -1.43, "PBEsol": -1.43, "LDA": -1.53, "HSE06": -1.54}, "e31_C_per_m2": {"r²SCAN+rVV10": -1.88, "r²SCAN": -2.28, "PBEsol": -1.84, "LDA": -1.44, "HSE06": -2.56}, "e32_C_per_m2": {"r²SCAN+rVV10": -1.6, "r²SCAN": -1.68, "PBEsol": -1.55, "LDA": -1.44, "HSE06": -1.76}, "e15_C_per_m2": {"r²SCAN+rVV10": -0.25, "r²SCAN": -0.33, "PBEsol": -0.25, "LDA": -0.16, "HSE06": -0.39}, "e24_C_per_m2": {"r²SCAN+rVV10": 0.69, "r²SCAN": 0.66, "PBEsol": 0.72, "LDA": 0.75, "HSE06": 0.54}, "d33_pm_per_V": {"r²SCAN+rVV10": -2.2, "r²SCAN": -1.7, "PBEsol": -2.1, "LDA": -2.7, "HSE06": -1.8}, "d31_pm_per_V": {"r²SCAN+rVV10": -3.6, "r²SCAN": -5.5, "PBEsol": -3.7, "LDA": -1.9, "HSE06": -7.0}, "d32_pm_per_V": {"r²SCAN+rVV10": -2.1, "r²SCAN": -2.0, "PBEsol": -2.1, "LDA": -1.9, "HSE06": -1.9}, "d15_pm_per_V": {"r²SCAN+rVV10": -2.7, "r²SCAN": -3.9, "PBEsol": -2.8, "LDA": -1.7, "HSE06": -4.8}, "d24_pm_per_V": {"r²SCAN+rVV10": 7.4, "r²SCAN": 7.2, "PBEsol": 8.3, "LDA": 8.2, "HSE06": 5.8}, "d33f_pm_per_V": {"r²SCAN+rVV10": -3.87, "r²SCAN": -3.69, "PBEsol": -3.86, "LDA": -3.98, "HSE06": -3.96}, "C11_C22_C33_GPa": {"r²SCAN+rVV10": [377, 397, 389], "r²SCAN": [344, 393, 391], "PBEsol": [360, 379, 373], "LDA": [406, 401, 387], "HSE06": [321, 393, 394]}, "C23_C13_C12_GPa": {"r²SCAN+rVV10": [129, 112, 144], "r²SCAN": [126, 100, 128], "PBEsol": [126, 111, 140], "LDA": [136, 130, 163], "HSE06": [122, 89, 117]}, "C44_C55_C66_GPa": {"r²SCAN+rVV10": [94, 92, 132], "r²SCAN": [92, 84, 126], "PBEsol": [87, 85, 124], "LDA": [92, 96, 136], "HSE06": [93, 80, 123]}, "Hill_bulk_and_shear_moduli_GPa": {"r²SCAN+rVV10": [214, 114], "r²SCAN": [203, 110], "PBEsol": [207, 107], "LDA": [228, 114], "HSE06": [194, 109]}, "gap_eV": {"r²SCAN+rVV10": 2.11, "r²SCAN": 2.14, "PBEsol": 1.85, "LDA": 1.83, "HSE06": 3.36}, "lattice_constants_A": {"r²SCAN+rVV10": [5.245, 5.034, 5.059], "r²SCAN": [5.263, 5.047, 5.075], "PBEsol": [5.241, 5.033, 5.057], "LDA": [5.193, 4.992, 5.012], "HSE06": [5.263, 5.05, 5.076]}, "what_explains_them_in_r²SCAN+rVV10": {"volume_per_cation_site_A3": 33.39, "density_g_per_cm3": 10.062, "by_element": {"Y": {"coordination": 6.7, "bond_A": 2.257, "bader_charge_e": 2.25, "mean_born_charge_e": 4.02, "shift_against_O_pm_per_MV_per_cm": 0.83, "shift_against_O_pm_per_percent_of_strain": -1.63}, "Hf": {"coordination": 6.7, "bond_A": 2.131, "bader_charge_e": 2.73, "mean_born_charge_e": 5.22, "shift_against_O_pm_per_MV_per_cm": 0.73, "shift_against_O_pm_per_percent_of_strain": -1.04}, "Mo": {"coordination": 6.0, "bond_A": 1.958, "bader_charge_e": 2.85, "mean_born_charge_e": 6.28, "shift_against_O_pm_per_MV_per_cm": 0.83, "shift_against_O_pm_per_percent_of_strain": -1.24}, "O": {"coordination": 3.3, "bond_A": 2.125, "bader_charge_e": -1.35, "mean_born_charge_e": -2.59}}, "largest_shear_stress_that_the_held_shape_leaves_GPa": 0.6, "anions'_mean_polar_shift_A": 0.283, "effective_polar_frequency_per_cm": 301, "ions'_part_of_the_permittivity_33": {"linear": 18.2, "between fields of ±1 MV/cm": 18.2}, "with_the_ions_clamped": {"e33_C_per_m2": 0.62, "C33_GPa": 447}, "ions'_part_of_e33_C_per_m2": {"linear": -2.12, "between strains of ±0.5%": -2.12}}}, "tetragonal (P4₂/nmc)": {"mean_static_permittivity": {"r²SCAN+rVV10": 53.1, "r²SCAN": 46.2, "PBEsol": 32.7, "LDA": 32.9, "HSE06": 39.7}, "static_permittivity's_principal_values": {"r²SCAN+rVV10": [20.6, 56.7, 81.9], "r²SCAN": [20.3, 50.8, 67.6], "PBEsol": [25.9, 33.6, 38.6], "LDA": [26.5, 30.7, 41.4], "HSE06": [20.6, 43.7, 54.8]}, "mean_optical_permittivity": {"r²SCAN+rVV10": 4.79, "r²SCAN": 4.75, "PBEsol": 5.23, "LDA": 5.28, "HSE06": 4.45}, "gap_eV": {"r²SCAN+rVV10": 2.65, "r²SCAN": 2.69, "PBEsol": 2.16, "LDA": 2.19, "HSE06": 3.95}, "lattice_constants_A": {"r²SCAN+rVV10": [5.175, 5.082, 5.065], "r²SCAN": [5.216, 5.091, 5.079], "PBEsol": [5.095, 5.139, 5.084], "LDA": [5.059, 5.079, 5.037], "HSE06": [5.205, 5.092, 5.08]}, "share_of_Hf_and_Zr_with_eight_bonds_of_those_that_vacancies_allow": {"r²SCAN+rVV10": 0.86, "r²SCAN": 0.62, "PBEsol": 0.34, "LDA": 0.48, "HSE06": 0.62}, "no_value": {"r²SCAN+rVV10": "It's unstable against some strain, so nothing that rests on its stiffness is given."}, "what_explains_them_in_r²SCAN+rVV10": {"volume_per_cation_site_A3": 33.3, "density_g_per_cm3": 10.089, "by_element": {"Y": {"coordination": 7.8, "bond_A": 2.308, "bader_charge_e": 2.26, "mean_born_charge_e": 4.0, "shift_against_O_pm_per_MV_per_cm": 2.87}, "Hf": {"coordination": 6.6, "bond_A": 2.137, "bader_charge_e": 2.74, "mean_born_charge_e": 5.28, "shift_against_O_pm_per_MV_per_cm": 2.28}, "Mo": {"coordination": 4.1, "bond_A": 1.808, "bader_charge_e": 2.82, "mean_born_charge_e": 5.81, "shift_against_O_pm_per_MV_per_cm": 1.45}, "O": {"coordination": 3.2, "bond_A": 2.125, "bader_charge_e": -1.36, "mean_born_charge_e": -2.61}}, "largest_shear_stress_that_the_held_shape_leaves_GPa": 0.4, "anions'_mean_tetragonal_shift_along_a_b_c_A": [0.25, 0.1, 0.0], "effective_polar_frequency_per_cm": 180, "ions'_part_of_the_permittivity_33": {"linear": 54.4, "between fields of ±1 MV/cm": 55.9}}}, "monoclinic (P2₁/c)": {"mean_static_permittivity": {"r²SCAN+rVV10": 18.1, "r²SCAN": 18.6, "PBEsol": 19.1, "LDA": 18.3, "HSE06": 18.0}, "static_permittivity's_principal_values": {"r²SCAN+rVV10": [14.6, 19.0, 20.9], "r²SCAN": [15.0, 19.3, 21.5], "PBEsol": [15.4, 19.9, 22.2], "LDA": [14.6, 19.0, 21.1], "HSE06": [14.7, 18.5, 20.7]}, "mean_optical_permittivity": {"r²SCAN+rVV10": 4.69, "r²SCAN": 4.64, "PBEsol": 5.08, "LDA": 5.12, "HSE06": 4.32}, "Hill_bulk_and_shear_moduli_GPa": {"r²SCAN+rVV10": [177, 98]}, "gap_eV": {"r²SCAN+rVV10": 2.05, "r²SCAN": 2.03, "PBEsol": 1.75, "LDA": 1.76, "HSE06": 3.21}, "lattice_constants_A": {"r²SCAN+rVV10": [5.269, 5.102, 5.198], "r²SCAN": [5.31, 5.127, 5.194], "PBEsol": [5.282, 5.109, 5.189], "LDA": [5.222, 5.061, 5.154], "HSE06": [5.321, 5.14, 5.183]}, "what_explains_them_in_r²SCAN+rVV10": {"angles_deg": [90.0, 90.0, 99.2], "volume_per_cation_site_A3": 34.49, "density_g_per_cm3": 9.742, "by_element": {"Y": {"coordination": 6.7, "bond_A": 2.246, "bader_charge_e": 2.24, "mean_born_charge_e": 3.96, "shift_against_O_pm_per_MV_per_cm": 0.45}, "Hf": {"coordination": 6.7, "bond_A": 2.126, "bader_charge_e": 2.72, "mean_born_charge_e": 5.17, "shift_against_O_pm_per_MV_per_cm": 0.52}, "Mo": {"coordination": 5.8, "bond_A": 1.951, "bader_charge_e": 2.85, "mean_born_charge_e": 6.23, "shift_against_O_pm_per_MV_per_cm": 0.54}, "O": {"coordination": 3.4, "bond_A": 2.124, "bader_charge_e": -1.35, "mean_born_charge_e": -2.56}}, "largest_shear_stress_that_the_held_shape_leaves_GPa": 0.7, "effective_polar_frequency_per_cm": 338, "ions'_part_of_the_permittivity_33": {"linear": 14.2, "between fields of ±1 MV/cm": 14.2}}}}, "changes": {"from": "HfO2, stress-free", "the polar phase's mean static permittivity": {"r²SCAN+rVV10": 1.4, "r²SCAN": 1.6, "PBEsol": 1.4, "LDA": 1.2, "HSE06": 1.8, "methods_agree_on_the_sign": "yes"}, "the polar phase's e33, in C/m²": {"r²SCAN+rVV10": -0.1, "r²SCAN": -0.16, "PBEsol": -0.09, "LDA": -0.06, "HSE06": -0.24, "methods_agree_on_the_sign": "yes"}, "the polar phase's d33 with its plane clamped, in pm/V": {"r²SCAN+rVV10": -0.45, "r²SCAN": -0.59, "PBEsol": -0.44, "LDA": -0.34, "HSE06": -0.85, "methods_agree_on_the_sign": "yes"}, "the tetragonal phase's mean static permittivity": {"r²SCAN+rVV10": -26.5, "r²SCAN": -75.9, "PBEsol": -52.7, "LDA": -23.3, "HSE06": -41.6, "methods_agree_on_the_sign": "yes"}, "the monoclinic phase's mean static permittivity": {"r²SCAN+rVV10": 0.8, "r²SCAN": 1.0, "PBEsol": 0.9, "LDA": 0.8, "HSE06": 1.0, "methods_agree_on_the_sign": "yes"}}, "r²SCAN+rVV10_structure_of_the_polar_phase": {"cell_A": [[10.49, 0.0, 0.0], [0.0, 10.067, 0.0], [0.0, 0.0, 10.118]], "fractional_positions": {"Y": "0.9874 0.9927 0.0003; 0.4875 0.4959 0.4980", "Hf": "0.9832 0.9909 0.4996; 0.0164 0.7577 0.7480; 0.0151 0.7585 0.2515; 0.9846 0.4916 0.0009; 0.9857 0.4899 0.5000; 0.0194 0.2558 0.7457; 0.0184 0.2587 0.2503; 0.7664 0.9900 0.7507; 0.7664 0.9911 0.2517; 0.7370 0.7615 0.0077; 0.7318 0.7621 0.5016; 0.7658 0.4898 0.2495; 0.7288 0.2551 0.0020; 0.7368 0.2561 0.4966; 0.4830 0.9900 0.9991; 0.4837 0.9952 0.4992; 0.5097 0.7621 0.7459; 0.5158 0.7601 0.2490; 0.4823 0.4927 0.0013; 0.5141 0.2568 0.7511; 0.5150 0.2593 0.2510; 0.2644 0.9900 0.7497; 0.2660 0.9907 0.2496; 0.2327 0.7573 0.9985; 0.2317 0.7586 0.4982; 0.2672 0.4897 0.7498; 0.2663 0.4915 0.2495; 0.2331 0.2598 0.0025; 0.2369 0.2597 0.4995", "Mo": "0.7672 0.4888 0.7517", "O": "0.8632 0.8440 0.8700; 0.8810 0.8541 0.6244; 0.8676 0.8561 0.3771; 0.8749 0.8471 0.1308; 0.9296 0.5787 0.8082; 0.8102 0.5839 0.5832; 0.9297 0.5906 0.3239; 0.8158 0.5876 0.0673; 0.8538 0.3627 0.8678; 0.8856 0.3568 0.6262; 0.8690 0.3550 0.3747; 0.8830 0.3549 0.1215; 0.9276 0.0944 0.8093; 0.8150 0.0879 0.5669; 0.9337 0.0903 0.3198; 0.8088 0.0928 0.0759; 0.6173 0.8818 0.8750; 0.6317 0.9044 0.6255; 0.6174 0.8930 0.3768; 0.6312 0.8978 0.1256; 0.6916 0.6366 0.8128; 0.5700 0.6749 0.5752; 0.6815 0.6568 0.3241; 0.5692 0.6610 0.0668; 0.6183 0.3986 0.8714; 0.6507 0.3939 0.6357; 0.6245 0.3888 0.3714; 0.6309 0.3946 0.1234; 0.6789 0.1556 0.8240; 0.5645 0.1683 0.5675; 0.6812 0.1565 0.3212; 0.5611 0.1624 0.0676; 0.3653 0.8551 0.8744; 0.3822 0.8583 0.6250; 0.3665 0.8552 0.3753; 0.3850 0.8543 0.1233; 0.4364 0.5915 0.8194; 0.3099 0.5966 0.5778; 0.4296 0.5928 0.3052; 0.3146 0.5879 0.0642; 0.3685 0.3558 0.8766; 0.3799 0.3497 0.6293; 0.3649 0.3520 0.3708; 0.3814 0.3547 0.1246; 0.4338 0.0872 0.8173; 0.3152 0.0883 0.5675; 0.4347 0.0882 0.3180; 0.3155 0.0872 0.0674; 0.1219 0.8876 0.8682; 0.1308 0.8936 0.6235; 0.1153 0.8957 0.3746; 0.1388 0.8858 0.1294; 0.1765 0.6521 0.8221; 0.0601 0.6620 0.5668; 0.1803 0.6585 0.3213; 0.0616 0.6609 0.0677; 0.1126 0.3899 0.8756; 0.1342 0.3959 0.6245; 0.1174 0.3950 0.3762; 0.1318 0.4027 0.1251; 0.1828 0.1575 0.8217; 0.0672 0.1611 0.5684; 0.1843 0.1594 0.3200; 0.0714 0.1711 0.0761"}}, "notes_on_the_results": {"doubts": ["In r²SCAN, PBEsol, LDA and HSE06 the tetragonal cell has distorted with the cell's own period, and only 34 to 62% of the Hf and Zr that could have eight bonds keep them. That can halve its permittivity. The other methods are in a less distorted form.", "In r²SCAN+rVV10 the tetragonal cell would deform if it were wholly free, so its permittivity is only that of a held cell. The other methods weren't tested for that.", "The methods disagree widely on the tetragonal phase's mean static permittivity: from 32.7 to 53.1."]}, "run_times": ["one phase's search with PET-MAD, and its r²SCAN+rVV10 relaxations in our DFT code, 6 runs (96 atoms): 269 to 498 s each on 8 vCPUs (Intel Xeon).", "r²SCAN+rVV10 relaxations and responses to fields and strains, for 3 phases, in our DFT code (96 atoms): 4,015 s on 16 vCPUs (AMD EPYC).", "the phases relaxed again in r²SCAN, in our DFT code, with steps from PET-MAD (96 atoms): 329 s on 8 vCPUs (Intel Xeon).", "r²SCAN relaxations and responses to fields and strains, for 3 phases, in our DFT code (96 atoms): 3,924 s on 16 vCPUs (Intel Xeon).", "the phases relaxed again in PBEsol, in our DFT code, with steps from PET-MAD (96 atoms): 346 s on 8 vCPUs (Intel Xeon).", "PBEsol relaxations and responses to fields and strains, for 3 phases, in our DFT code (96 atoms): 3,421 s on 16 vCPUs (Intel Xeon).", "the phases relaxed again in LDA, in our DFT code, with steps from PET-MAD (96 atoms): 195 s on 8 vCPUs (Intel Xeon).", "LDA relaxations and responses to fields and strains, for 3 phases, in our DFT code (96 atoms): 2,671 s on 16 vCPUs (Intel Xeon).", "HSE06 relaxations and responses to fields and strains, for 3 phases, in our DFT code (96 atoms): 568 s on one H100."]}